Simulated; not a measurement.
{"formula": "Cr2CoPd9", "space_group": "P4/mmm", "property": "altermagnetism and spin splitting", "method": {"name": "r²SCAN", "program": "dft", "known_error": "Its classing of a given order agreed with a second analysis for all 137 antiferromagnets in our tests, so it is as sure as the calculated order and structure."}, "notes": ["In the calculated order, spins are opposed in all of the Co–Co pairs at 3.87 Å and in all of the Cr–Cr pairs at 3.87 Å. The real crystal's pattern can be another.", "The remaining notes are on the crystal's structure and ground state.", "r²SCAN puts the magnetic metals Cr, Fe and Co too low in energy beside many of their compounds, so one that has been made can seem unstable, most of all where that element is among its competing phases.", "r²SCAN can give a metal moments that are too large, or that the real one lacks, and can choose the wrong order."], "values": {"is_altermagnet": false, "largest_spin_moment_within_a_sphere_μB": 3.4}, "structure": {"cell": {"a": 3.867, "c": 11.703}, "sites": [["Cr", "2g", 0, 0, 0.3326], ["Co", "1a", 0, 0, 0], ["Pd", "1c", 0.5, 0.5, 0], ["Pd", "2e", 0, 0.5, 0.5], ["Pd", "2h", 0.5, 0.5, 0.3318], ["Pd", "4i", 0, 0.5, 0.1642]], "relaxed_in": "r²SCAN", "starting_structure": "a calculated one from the Alexandria database"}, "ground_state": {"method": "r²SCAN", "program": "dft", "energy_above_hull_meV_per_atom": 16, "magnetic_order": "antiferromagnetic"}, "notes_on_the_results": {"notes": ["It isn't an altermagnet, since a translation takes one spin's atoms to the other's, which makes the two spins' bands the same at every k-point. None of the orders that were searched is one."]}}